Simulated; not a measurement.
{"material": "amorphous SiO₂/largely crystalline HfO₂ with an oxide layer of 75% Ac and 25% Ga", "family": "dipole layers between amorphous silica and largely crystalline hafnia", "design": {"dopant": "Ac", "codopant": "Ga", "share": 25}, "added_cations_1e14_per_cm2": {"Ac": 5.44, "Ga": 1.81}, "method": "Learned potentials made this structure. NEP89 quenched the two films, and PET-MAD relaxed them, and then, with every mass set to 25 u, melted the middle of the stack at 5000 K, held it at 3200 K for 4.5 ps, cooled it to 1400 K in 9 ps and then to 100 K, and relaxed it. r²SCAN at 500 eV (PAW, Γ point, dipole correction) then relaxed it for up to 12 steps, towards 0.12 eV/Å. Atoms tagged 0 stayed where the potentials put them, and those tagged 2 moved as one body. The undoped stacks' and crystalline oxides' values were calculated beforehand in the DFT code, with the same PAW files. A threshold shift is the vacuum step of a blank, which is the same stack with a layer of HfO₂, less this stack's.", "check_against_measurements": "This method missed its check: for six elements, differences between mean shifts were 0.32 V off, where 0.25 was allowed and predicting no change gives 0.44. That supports a large change's direction, and not its size. The other quantities are unchecked. No measured shift was compared for Ac. No measured shift was compared for Ga.", "limits": "There is no silicon channel, gate metal or fixed charge, and the layer was put at the interface by hand. The potentials have no explicit long-range electrostatics. PET-MAD's energies favour large dipoles more than r²SCAN's do, so it probably exaggerates differences between layers. The slab's free faces can set its gap. The melt's height is fixed by an assumed volume for each oxide, which the added thickness mostly repeats.", "note": "This is one small glass. Its step scatters from glass to glass by 0.6 to 1.2 V, depending on the layer, so only the mean of many is a prediction. A state's shares are as the DFT code divides it among the atoms, and another division would give other shares.", "zero_of_the_shifts": "The blank only adds HfO₂ to HfO₂, which should shift nothing, yet its vacuum step lies 0.26 ± 0.05 V from that of the stack with no layer, for an unknown cause. So the zero of these shifts is unsure by about that much, and those from the blank were mostly more negative than the measured ones.", "threshold_shift_of_all_cells_V": {"mean": -0.491, "standard_error": 0.072, "cells": 126, "mean_from_the_stack_with_no_layer": -0.238}, "r2SCAN": {"vacuum_step_hafnia_less_silica_eV": -3.104, "slab_gap_eV": 3.17, "highest_filled_state_shares": {"O": 0.96, "Si": 0.03, "Hf": 0.0, "Ac": 0.01, "Ga": 0.0}, "lowest_empty_state_shares": {"O": 0.4, "Si": 0.0, "Hf": 0.6, "Ac": 0.0, "Ga": 0.0}, "threshold_shift_V": 1.415, "largest_force_left_eV_per_angstrom": 0.285, "dopants": {"Ac": {"effective_coordination_number": 5.51, "oxygen_bond_angstrom": 2.494, "share_of_its_oxygens_on_Si": 0.56, "share_of_its_oxygens_on_Hf": 0.52}, "Ga": {"effective_coordination_number": 4.16, "oxygen_bond_angstrom": 1.893, "share_of_its_oxygens_on_Si": 0.11, "share_of_its_oxygens_on_Hf": 0.78}}, "Si_O_Si_bridges": 41, "oxygens_on_one_Si": 14, "O_O_bonds": 0}, "structure_from_the_learned_potentials": {"cell_angstrom": [10.5, 10.5, 30.0], "elements": "O O O O O O O O O Si O O Si Si O Si Si Si O O O O O O O Si O O O O O Si O O O O O O O O O O Si Si Si O Si O O O Si O O O Si Si O O Si Si Si O Si O Si Si O O Si O Si Si O Hf O O O O O O O Hf Hf O O O Hf Hf O Hf O O O Hf Hf O Hf O O O Hf O O O O O O Hf O O O O Hf O O Hf O Hf Hf O O O O Hf O Hf O O O O O Hf O Hf Hf O Hf Hf O Hf O Hf O O O O Ac O O Ac Ga Ac O O O O O O Ga O O Ac Ac Ac", "tags": "10010001001010111010110111011000110111100011001000000010111011111011000022212112122111212112221111111212121121222111112212211211122222122122212211111111111111111111", "positions_angstrom": [[2.332, 2.513, 10.366], [7.977, 2.748, 7.086], [0.426, 9.484, 7.668], [1.778, 1.146, 14.621], [2.584, 2.646, 5.958], [4.185, 0.449, 6.42], [9.515, 9.741, 5.482], [1.559, 6.007, 10.03], [2.039, 4.202, 7.985], [7.746, 1.691, 8.281], [0.153, 9.49, 12.544], [6.371, 1.012, 7.825], [2.422, 1.036, 9.707], [0.568, 9.525, 6.042], [5.608, 5.943, 11.101], [5.272, 4.931, 9.922], [1.494, 5.862, 11.632], [9.56, 9.828, 8.456], [6.549, 10.323, 10.448], [1.297, 8.131, 5.544], [8.546, 6.121, 10.36], [3.909, 0.447, 9.986], [8.597, 4.931, 5.844], [8.255, 6.861, 12.962], [7.535, 2.118, 9.856], [3.258, 3.268, 11.433], [0.085, 3.268, 6.456], [8.479, 0.985, 14.815], [8.016, 4.347, 12.275], [8.351, 9.051, 7.7], [9.152, 0.88, 8.286], [5.559, 10.349, 7.077], [3.207, 2.477, 12.858], [10.439, 5.582, 12.117], [2.138, 6.81, 7.72], [1.199, 0.245, 10.43], [9.699, 9.233, 9.948], [6.21, 8.267, 14.551], [2.573, 4.668, 11.89], [9.245, 4.48, 8.428], [2.243, 1.184, 8.111], [7.773, 6.522, 7.795], [8.798, 5.783, 11.905], [7.356, 4.368, 13.75], [9.147, 3.828, 6.92], [1.614, 5.299, 5.662], [5.602, 9.426, 15.499], [8.038, 7.598, 5.459], [1.598, 0.23, 5.709], [6.657, 4.666, 9.055], [1.607, 3.85, 6.466], [4.051, 5.562, 8.978], [10.165, 6.702, 6.824], [6.602, 9.758, 5.938], [7.52, 0.99, 11.038], [1.216, 6.734, 6.385], [0.962, 3.683, 14.187], [6.124, 5.387, 14.028], [5.074, 9.785, 9.897], [2.69, 1.112, 6.541], [7.064, 1.337, 14.125], [2.049, 6.947, 12.696], [10.34, 10.156, 11.129], [4.621, 8.642, 10.898], [2.208, 2.67, 14.172], [8.066, 5.465, 8.976], [4.677, 3.575, 10.692], [9.093, 0.705, 11.386], [8.619, 6.443, 6.423], [5.19, 9.317, 8.309], [2.451, 5.576, 8.733], [8.099, 9.102, 6.089], [5.638, 3.969, 22.724], [4.168, 7.47, 24.111], [2.872, 2.223, 24.486], [3.954, 9.304, 15.626], [5.315, 9.219, 24.537], [7.014, 5.585, 20.874], [8.607, 4.897, 14.734], [8.168, 3.971, 22.534], [4.461, 2.333, 20.501], [6.754, 5.719, 23.015], [1.504, 2.223, 23.011], [1.924, 2.232, 20.874], [10.472, 5.152, 17.152], [2.073, 0.52, 18.849], [1.505, 9.221, 23.009], [0.604, 5.479, 18.989], [0.066, 2.219, 24.538], [3.338, 0.565, 20.472], [6.608, 7.385, 19.112], [2.873, 9.224, 24.484], [2.872, 5.726, 24.485], [4.168, 0.47, 24.114], [8.338, 4.034, 20.4], [4.937, 4.316, 18.919], [3.305, 4.086, 20.446], [3.235, 3.173, 15.367], [7.531, 3.566, 18.642], [7.38, 2.212, 20.848], [7.71, 6.888, 15.009], [2.918, 7.471, 22.527], [1.692, 9.287, 20.773], [5.313, 5.719, 24.537], [6.879, 5.963, 16.562], [8.122, 5.722, 24.49], [10.093, 0.727, 19.616], [5.872, 2.263, 18.929], [0.388, 3.972, 22.725], [7.034, 9.254, 20.854], [0.389, 7.472, 22.724], [0.066, 9.221, 24.537], [9.419, 7.471, 24.117], [7.096, 0.51, 18.88], [9.323, 8.866, 19.625], [5.672, 9.283, 18.961], [1.344, 7.413, 18.981], [0.703, 9.403, 18.962], [4.167, 3.969, 24.115], [8.168, 0.471, 22.532], [0.372, 2.011, 17.134], [8.124, 2.223, 24.492], [8.169, 7.47, 22.532], [0.872, 2.213, 19.013], [4.231, 6.011, 20.601], [6.755, 2.222, 23.017], [3.939, 8.022, 18.43], [10.123, 3.623, 19.668], [4.295, 9.215, 20.615], [2.918, 0.472, 22.528], [5.64, 0.472, 22.725], [9.421, 0.47, 24.115], [0.389, 0.471, 22.721], [1.503, 5.723, 23.011], [2.979, 7.59, 20.347], [5.315, 2.22, 24.541], [6.756, 9.221, 23.014], [8.309, 0.339, 20.404], [5.642, 7.47, 22.723], [9.418, 3.97, 24.118], [8.124, 9.224, 24.489], [8.15, 7.467, 20.424], [2.915, 3.972, 22.53], [0.065, 5.722, 24.539], [6.912, 1.335, 12.52], [6.134, 9.314, 17.003], [0.731, 5.962, 14.82], [4.586, 0.518, 18.784], [2.886, 6.504, 15.991], [4.614, 7.219, 12.6], [5.707, 5.85, 19.528], [3.302, 1.071, 16.563], [9.373, 5.956, 19.962], [9.453, 7.777, 15.365], [2.119, 3.952, 18.799], [1.77, 5.646, 20.839], [5.322, 2.458, 17.082], [5.869, 0.418, 14.818], [2.971, 8.116, 16.816], [1.416, 9.219, 16.991], [6.886, 2.96, 14.484], [4.838, 4.779, 16.273], [8.95, 3.295, 16.561], [10.415, 10.03, 14.731]]}, "structure_after_r2SCAN": {"cell_angstrom": [10.5, 10.5, 30.0], "elements": "O O O O O O O O O Si O O Si Si O Si Si Si O O O O O O O Si O O O O O Si O O O O O O O O O O Si Si Si O Si O O O Si O O O Si Si O O Si Si Si O Si O Si Si O O Si O Si Si O Hf O O O O O O O Hf Hf O O O Hf Hf O Hf O O O Hf Hf O Hf O O O Hf O O O O O O Hf O O O O Hf O O Hf O Hf Hf O O O O Hf O Hf O O O O O Hf O Hf Hf O Hf Hf O Hf O Hf O O O O Ac O O Ac Ga Ac O O O O O O Ga O O Ac Ac Ac", "tags": "10010001001010111010110111011000110111100011001000000010111011111011000022212112122111212112221111111212121121222111112212211211122222122122212211111111111111111111", "positions_angstrom": [[2.324, 2.582, 10.289], [7.977, 2.748, 7.086], [0.426, 9.484, 7.668], [1.972, 1.002, 14.502], [2.584, 2.646, 5.958], [4.185, 0.449, 6.42], [9.515, 9.741, 5.482], [1.585, 6.012, 10.028], [2.039, 4.202, 7.985], [7.746, 1.691, 8.281], [0.21, 9.415, 12.466], [6.371, 1.012, 7.825], [2.446, 1.072, 9.696], [0.568, 9.525, 6.042], [5.613, 5.916, 11.125], [5.28, 4.941, 9.916], [1.602, 5.875, 11.615], [9.56, 9.828, 8.456], [6.573, 10.349, 10.431], [1.297, 8.131, 5.544], [8.579, 6.079, 10.389], [3.944, 0.512, 9.979], [8.597, 4.931, 5.844], [8.515, 6.802, 13.059], [7.56, 2.152, 9.841], [3.293, 3.273, 11.359], [0.085, 3.268, 6.456], [8.785, 1.002, 14.658], [8.208, 4.329, 12.364], [8.351, 9.051, 7.7], [9.152, 0.88, 8.286], [5.559, 10.349, 7.077], [3.211, 2.409, 12.725], [10.579, 5.518, 12.107], [2.138, 6.81, 7.72], [1.238, 0.28, 10.434], [9.736, 9.212, 9.93], [6.658, 8.292, 14.265], [2.674, 4.681, 11.904], [9.245, 4.48, 8.428], [2.243, 1.184, 8.111], [7.773, 6.522, 7.795], [8.946, 5.757, 11.92], [7.584, 4.395, 13.844], [9.147, 3.828, 6.92], [1.614, 5.299, 5.662], [6.086, 9.392, 15.278], [8.038, 7.598, 5.459], [1.598, 0.23, 5.709], [6.657, 4.666, 9.055], [1.607, 3.85, 6.466], [4.051, 5.562, 8.978], [10.165, 6.702, 6.824], [6.602, 9.758, 5.938], [7.578, 1.001, 10.991], [1.216, 6.734, 6.385], [0.984, 3.492, 14.252], [6.367, 5.424, 14.151], [5.086, 9.821, 9.889], [2.69, 1.112, 6.541], [7.336, 1.391, 14.04], [2.156, 6.966, 12.673], [10.386, 10.148, 11.088], [4.617, 8.688, 10.894], [2.302, 2.55, 14.085], [8.066, 5.465, 8.976], [4.712, 3.555, 10.638], [9.145, 0.696, 11.332], [8.619, 6.443, 6.423], [5.19, 9.317, 8.309], [2.451, 5.576, 8.733], [8.099, 9.102, 6.089], [6.652, 4.003, 22.45], [5.183, 7.504, 23.837], [3.887, 2.257, 24.212], [4.469, 9.168, 15.434], [6.329, 9.253, 24.263], [7.886, 5.635, 20.53], [8.784, 4.919, 14.892], [9.182, 4.005, 22.26], [5.371, 2.317, 20.205], [7.769, 5.753, 22.741], [2.518, 2.256, 22.737], [2.878, 2.256, 20.647], [11.197, 5.048, 17.028], [2.904, 0.537, 18.655], [2.52, 9.255, 22.735], [1.462, 5.483, 18.761], [1.08, 2.253, 24.264], [4.247, 0.562, 20.186], [7.56, 7.55, 18.837], [3.888, 9.258, 24.21], [3.886, 5.759, 24.211], [5.182, 0.503, 23.84], [9.139, 4.07, 20.048], [5.881, 4.227, 18.672], [4.315, 4.154, 20.126], [3.396, 3.093, 15.185], [8.432, 3.444, 18.29], [8.262, 2.239, 20.605], [7.939, 6.889, 15.101], [3.932, 7.505, 22.253], [2.623, 9.299, 20.556], [6.327, 5.753, 24.263], [6.919, 6.076, 16.785], [9.137, 5.756, 24.216], [10.981, 0.764, 19.534], [6.632, 2.256, 18.521], [1.402, 4.006, 22.451], [7.951, 9.308, 20.643], [1.403, 7.506, 22.45], [1.081, 9.255, 24.263], [10.433, 7.505, 23.843], [7.935, 0.5, 18.546], [10.158, 8.931, 19.35], [6.52, 9.324, 18.652], [2.207, 7.421, 18.742], [1.525, 9.44, 18.803], [5.181, 4.003, 23.841], [9.183, 0.505, 22.258], [1.202, 1.917, 17.065], [9.139, 2.257, 24.218], [9.184, 7.504, 22.258], [1.714, 2.259, 18.91], [5.222, 6.091, 19.969], [7.77, 2.255, 22.743], [4.674, 8.153, 18.138], [11.034, 3.686, 19.621], [5.229, 9.225, 20.344], [3.932, 0.505, 22.254], [6.654, 0.505, 22.451], [10.435, 0.504, 23.841], [1.404, 0.505, 22.447], [2.518, 5.757, 22.737], [3.909, 7.597, 20.045], [6.329, 2.254, 24.267], [7.77, 9.255, 22.74], [9.134, 0.393, 20.112], [6.656, 7.504, 22.45], [10.432, 4.004, 23.844], [9.138, 9.257, 24.216], [9.017, 7.491, 20.15], [3.93, 4.005, 22.256], [1.08, 5.755, 24.265], [7.033, 1.418, 12.469], [6.865, 9.208, 16.659], [0.981, 5.977, 14.735], [5.402, 0.499, 18.473], [3.237, 6.496, 15.804], [4.764, 7.308, 12.648], [6.671, 5.928, 18.683], [3.749, 0.94, 16.3], [10.244, 6.006, 19.669], [9.708, 7.662, 15.454], [3.034, 3.983, 18.538], [2.781, 5.688, 20.593], [5.754, 2.419, 16.816], [6.178, 0.436, 14.726], [3.503, 8.057, 16.668], [2.01, 9.246, 16.816], [7.13, 2.964, 14.49], [4.975, 4.63, 16.126], [9.807, 3.015, 16.151], [10.645, 9.887, 14.652]]}, "run_times": ["melt and quench of 2 cells with the learned potential PET-MAD, 64 runs (164 atoms): 3,773 to 7,438 s each on 4 vCPUs (AMD EPYC).", "r²SCAN relaxation, 128 runs (164 atoms): 340 to 8,489 s each on 16 vCPUs (AMD EPYC, Intel Xeon).", "HSE06 single point, 4 runs (164 atoms): 819 to 1,460 s each on 16 vCPUs (AMD EPYC)."]}